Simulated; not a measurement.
{"formula": "Mg2ZnSeS2", "space_group": "Cmc2_1", "property": "band gap under pressure", "method": {"name": "r²SCAN, from cells of slightly less and more volume with the shape and atoms relaxed, at 0 K", "program": "dft", "known_error": "In our tests of r²SCAN on nine mostly stiff crystals without moments, the gap's dE/d ln V was on average 1.0 eV from the measured one and its dE/dP 7 meV per GPa, though a soft crystal's error per GPa can be many times that."}, "notes": ["The remaining notes are on the crystal's structure and ground state.", "The gap in r²SCAN is typically 20 to 30% too narrow, by our tests."], "structure": {"cell": {"a": 11.991, "b": 6.971, "c": 6.532}, "sites": [["Mg", "8b", 0.1706, 0.1625, 0], ["Zn", "4a", 0, 0.3251, 0.4845], ["Se", "4a", 0, 0.3421, 0.8607], ["S", "8b", 0.163, 0.1692, 0.3759]], "relaxed_in": "r²SCAN", "starting_structure": "a calculated one from the Alexandria database"}, "values": {"gap_slope_with_pressure_meV_per_GPa": 83.4, "gap_slope_with_log_volume_eV": -5.12, "least_direct_gap_slope_with_log_volume_eV": -5.12, "hydrostatic_bulk_modulus_GPa": 61.4}, "ground_state": {"method": "r²SCAN", "program": "dft", "energy_above_hull_meV_per_atom": 36, "band_gap_eV": 3.38, "magnetic_order": "none"}, "notes_on_the_results": {"notes": ["With 2% less and more volume (steps of 0.02 in ln V), and the shape and atoms relaxed, the pressure changes by +1.28 and −1.18 GPa, which is a bulk modulus of 61.4 GPa. Each 1% of volume changes a by 0.35%, b by 0.33% and c by 0.33%.", "The r²SCAN gap changes by +103 meV when squeezed and by −102 meV when stretched, so dE/d ln V is −5.12 eV and dE/dP is 83.4 meV per GPa.", "The gap stays direct, so the least direct gap has nearly the same slope."]}, "run_times": {"this_property": ["r²SCAN relaxation in a fixed cell, 6 runs (12 atoms, 160 k-points): from 12 s (1 step) to 27 s (4 steps) on 16 vCPUs (AMD EPYC), summing to 2.0 min.", "r²SCAN single point with band energies, 3 runs (12 atoms, 36 k-points, bands at 39 k-points): 19 s each on 4 vCPUs (AMD EPYC), summing to 57 s.", "Together these used 36 vCPU-minutes."]}}